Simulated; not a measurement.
{"formula": "Na3La2PuS6", "space_group": "C2/m", "property": "relaxed structure and formation energy", "method": {"name": "r²SCAN+rVV10", "program": "our DFT code", "known_error": "On compounds of Pa to Cm in our tests, with or without rVV10, it missed over 50 measured formation enthalpies by 0.07 to 0.08 eV per atom and 147 volumes by 2.2% on average."}, "notes": ["A learned potential took the relaxation's first steps, and DFT finished it. No distortion of lower symmetry was looked for, except any that an order of spins or orbitals brings, so the crystal may be unstable against one.", "The values with spin–orbit coupling rest on a further run, with no atom moved and the spins started along c. All the others leave it out. With Pa to Cm we haven't tested the coupling's effect on the formation energy against measurement, and it can differ much between functionals and between programs.", "The hull is built from a list of measured and predicted phases of these elements, in the same method. Most of those were relaxed by a learned potential and then loosely by DFT, which in a few left the potential's cell as it was.", "In our tests the cohesive energies of Th to Cm missed by up to 1 eV per atom.", "The density takes Pu's mass number as 244.", "A label such as Na1 counts that element's sites, in the structure's order.", "Our list of phases has no other structure of this formula, so none was compared.", "A partly filled 5f shell has several states in r²SCAN, and a calculation can end in one that is up to 0.1 eV per atom above the lowest, with another gap and another ranking of the magnetic orders.", "The moments on plutonium are the spins alone, without the orbital moment, which opposes the spin and is usually as large or larger. The real moments on plutonium, and their order, may be quite different, or they may vanish. With five 5f electrons plutonium's real moment is about 1 μB at most, and with six it is zero, so a larger spin here doesn't mean a larger real moment.", "Plutonium has no stable isotope, so this crystal is radioactive.", "With spin–orbit coupling a gap in r²SCAN+rVV10 is usually too narrow, so it needn't be nearer the real one than the gap without.", "r²SCAN+rVV10 can choose the wrong magnetic order, or give one to a crystal that really has none."], "caution": "Some of these results are doubtful; see the notes after them.", "values": {"formation_energy_eV_per_atom": -2.057, "energy_above_hull_meV_per_atom": 2, "cohesive_energy_eV_per_atom": 4.89, "band_gap_eV": 0.96, "gap_is_direct": false, "least_direct_gap_eV": 0.98, "density_g_per_cm3": 4.41, "volume_Å3_per_atom": 24.55, "magnetic_order": "ferromagnetic", "kind_of_order_is_decided_in_this_method": false, "net_moment_μB_per_formula_unit": 5.0, "formation_energy_with_spin_orbit_eV_per_atom": -2.052, "band_gap_with_spin_orbit_eV": 0.85, "dimensions_of_bonding": 3, "is_polar": false, "nearest_neighbours_Å": {"Pu–S": 2.82, "La–S": 2.88, "Na–S": 2.93}, "neighbours": {"Na1": "6 S (4 at 2.93 and 2 at 3.00 Å) [NaS₆ octahedron]", "Na2": "6 S (4 at 2.93 and 2 at 3.00 Å) [NaS₆ octahedron]", "La": "6 S (2 at 2.88 and 4 at 2.89 Å) [LaS₆ octahedron, angles 85 to 94°]", "Pu": "6 S at 2.82 Å [PuS₆ octahedron]", "S1": "1 Pu at 2.82 Å, 2 La at 2.88 Å and 3 Na (2 at 2.93 and 1 at 3.00 Å)", "S2": "1 Pu at 2.82 Å, 2 La at 2.89 Å and 3 Na (2 at 2.93 and 1 at 3.00 Å)"}, "lowest_mixture_of_other_formulas": [{"formula": "NaLaS2", "space_group": "R-3m", "share_of_atoms": 0.667, "formation_energy_eV_per_atom": -2.132, "structure_is_from": "the Materials Project"}, {"formula": "NaPuS2", "space_group": "R-3m", "share_of_atoms": 0.333, "formation_energy_eV_per_atom": -1.914, "structure_is_by_analogy": true}], "energy_above_that_mixture_meV_per_atom": 2}, "structure": {"cell": {"a": 7.222, "b": 12.472, "c": 6.969, "beta": 110.16}, "sites": [["Na", "2a", 0, 0, 0], ["Na", "4g", 0, 0.334, 0], ["La", "4h", 0, 0.1667, 0.5], ["Pu", "2d", 0, 0.5, 0.5], ["S", "4i", 0.2526, 0, 0.7362], ["S", "8j", 0.2423, 0.3372, 0.7377]], "relaxed_in": "r²SCAN+rVV10", "before_relaxation": {"source": "a calculated one from the Alexandria database", "space_group": "C2/m", "cell": {"a": 7.239, "b": 12.538, "c": 7.068, "beta": 109.96}, "sites": [["Na", "2a", 0, 0, 0], ["Na", "4g", 0, 0.3348, 0], ["La", "4h", 0, 0.1668, 0.5], ["Pu", "2d", 0, 0.5, 0.5], ["S", "4i", 0.2523, 0, 0.7304], ["S", "8j", 0.2398, 0.3377, 0.7325]]}}, "repeats": [{"of": "relaxation and ground state", "report": ["VASP relaxed Na₃La₂PuS₆ again in r²SCAN+rVV10, from our DFT code's structure but with its own starting spins, with VASP's own PAW files and energies of the elements. Our DFT code's values are in brackets.", "It has space group C2/m, with a = 7.215 Å (7.222 Å), b = 12.456 Å (12.472 Å), c = 6.957 Å (6.969 Å), β = 110.18° (110.16°), and no atom shifted by more than 0.010 Å within the cell.", "Formation energy: −2.065 eV per atom (−2.057).", "Volume: 24.45 Å³ per atom (24.55).", "Gap: 0.94 eV (0.96).", "Net moment: 5.00 μB per formula unit (5.00).", "Largest site moment: 4.70 μB (4.72).", "Magnetism: undecided, since the lowest states are too close to rank with confidence. One has opposed spins and no net moment, and the results here are for another, which is ferromagnetic, with a net moment of 5.00 μB per formula unit (μ₀M = 0.199 T). The moments within atomic spheres, whose radii are about 0.4 of each atom's shortest bond and so grow with it, are Pu 4.70 μB.", "This is the lowest state found from six collinear starts. On the structure relaxed from parallel spins, rougher runs with fewer k-points give the states these energies in meV per Pu, by the share of Pu–Pu pairs that are opposed: none at 6.96 Å and all at 7.20 Å, −0.2; parallel, 0; all at 6.96 Å and none at 7.20 Å, +0.2; all at 6.96 Å and all at 7.20 Å, +0.8. With the full k-points, and relaxed only where that promised a gain, the best other state lies 0.1 meV per Pu higher. In the rougher runs, an opposed order at +0.9 meV per Pu has a gap in r²SCAN+rVV10 that is 0.08 eV wider than parallel spins'. The list leaves out further states, from +0.9 up."], "run_times": {"this_calculation": ["The learned potential PET-OMat, finite-difference Hessian to precondition DFT's relaxation, 2 runs: 9 s (12 atoms) and 10 s (24 atoms) on 4 vCPUs."]}}], "notes_on_the_results": {"notes": ["Another state ties with parallel spins, which are shown by convention.", "Through its 6 S, each Na shares edges with 6 Na, 4 La and 2 Pu, and corners with 4 La and 2 Pu. Through its 6 S, La shares edges with 6 Na, 3 La and 3 Pu, and corners with 6 Na. Through its 6 S, Pu shares edges with 6 Na and 6 La, and corners with 6 Na.", "The formation energy is relative to bcc Na, double hcp La, distorted δ-Pu (not its usual form, antiferromagnetic in r²SCAN+rVV10, unlike the real metal) and orthorhombic S₈.", "The magnetic order is undecided, since the lowest states are too close to rank with confidence.", "The band gap is indirect, from the zone-boundary point k = (0, 1, 0) to a point near k = (0.22, 0.61, −0.32). Both edges of the gap belong to the majority spin. The least direct gap within one spin lies at a point near k = (0, 0.7, 0). r²SCAN puts the filled 5f levels of plutonium too high and the empty ones too low, so the real gap may be much wider than r²SCAN's. Here k is in the reciprocal axes of the conventional cell."]}, "run_times": {"relaxation_and_ground_state": ["The learned potential PET-OMat, first guess at the structure, which DFT may not use (12 atoms): 7 s on 4 vCPUs (AMD EPYC).", "Our DFT code, r²SCAN+rVV10 single point, 4 runs (12 atoms, spin-polarised): from 45 s (36 k-points, light settings) to 88 s (36 k-points) on 4 vCPUs (Intel Xeon), summing to 4.2 min.", "Our DFT code, r²SCAN+rVV10 single point, 8 runs (spin-polarised): from 14 s (24 atoms, 20 k-points, light settings) to 2.8 min (24 atoms, 96 k-points) on 16 vCPUs, summing to 6.6 min.", "Our DFT code, r²SCAN+rVV10 single point (24 atoms, 96 k-points, spin-polarised): 10 min on 32 vCPUs (Intel Xeon).", "Our DFT code, r²SCAN+rVV10 relaxation, 2 runs (spin-polarised): 2.1 min (24 atoms, 24 k-points, 2 steps) and 2.4 min (12 atoms, 4×4×4 k-mesh, 6 steps) on 16 vCPUs (Intel Xeon).", "Our DFT code, r²SCAN+rVV10 single point with band energies, 3 runs (12 atoms, spin-polarised): from 30 s (36 k-points, bands at 18 k-points) to 96 s (192 k-points, bands at 148 k-points) on 16 vCPUs, summing to 2.7 min.", "Our DFT code, r²SCAN+rVV10+SOC single point with band energies, 2 runs (12 atoms, 36 k-points): 3.1 min (bands at 18 k-points) and 7.5 min (with a search for the band edges over many further k-points) on 16 vCPUs (Intel Xeon).", "Together these used 12 vCPU-hours."]}}